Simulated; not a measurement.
{"formula": "Y2Ir4CuP3", "space_group": "P-4m2", "property": "Mössbauer parameters", "of": {"nucleus": "193Ir"}, "method": {"name": "r²SCAN", "program": "dft", "known_error": "These runs use's own PAW data, which differ from the ground state's."}, "notes": ["Spin–orbit coupling is left out, which can move the gradients at and beside Ir. In our tests it moved some heavy elements' by next to nothing, and Bi's in Bi₂Se₃ by over half."], "structure": {"cell": {"a": 4.041, "c": 9.8}, "sites": [["Y", "2g", 0, 0.5, 0.2563], ["Ir", "1a", 0, 0, 0], ["Ir", "1b", 0.5, 0.5, 0], ["Ir", "2g", 0, 0.5, 0.6336], ["Cu", "1c", 0.5, 0.5, 0.5], ["P", "1d", 0, 0, 0.5], ["P", "2g", 0, 0.5, 0.8623]], "relaxed_in": "r²SCAN", "starting_structure": "a calculated one from the Alexandria database"}, "values": {"sites": {"Ir1": {"isomer_shift_mm_per_s": -0.81, "quadrupole_splitting_mm_per_s": -1.85, "Vzz_1e21_V_per_m2": -12.0, "asymmetry": 0, "Vzz_axis": "along c"}, "Ir2": {"isomer_shift_mm_per_s": -0.82, "quadrupole_splitting_mm_per_s": -1.42, "Vzz_1e21_V_per_m2": -9.18, "asymmetry": 0, "Vzz_axis": "along c"}, "Ir3": {"isomer_shift_mm_per_s": 0.87, "quadrupole_splitting_mm_per_s": 3.52, "Vzz_1e21_V_per_m2": 21.8, "asymmetry": 0.54, "Vzz_axis": "at right angles to c"}}, "mean_isomer_shift_mm_per_s": 0.03}, "ground_state": {"method": "r²SCAN", "program": "dft", "energy_above_hull_meV_per_atom": 58, "magnetic_order": "none"}, "notes_on_the_results": {"notes": ["The parameters are for atoms at rest. Velocities are for the γ ray of 73 keV. The splitting has the sign of eQVzz, for the ground level's tabulated quadrupole moment Q of +751 mb (Stone, IAEA, INDC(NDS)-0833, 2021). A site's number counts its element's sites in the structure's order.", "By Löwdin's projections in the DFT code, Ir1's d orbitals hold 8.09 electrons, and dxy + dx²−y² − (dxz + dyz)/2 − dz² is −0.22, with z along the axis of Vzz; Ir2's d orbitals hold 8.08 electrons, and dxy + dx²−y² − (dxz + dyz)/2 − dz² is −0.16, with z along the axis of Vzz; Ir3's d orbitals hold 8.19 electrons, and dxy + dx²−y² − (dxz + dyz)/2 − dz² is −0.14, with z along the axis of Vzz. These counts move charge from anions to cations, so they compare only between sites with like neighbours, and to about 0.03 electron. A positive imbalance makes Vzz more positive, but uneven p orbitals, which aren't counted, often outweigh it.", "The isomer shift is against Ir metal, from the density at the nucleus by a straight line that is fitted to the measured shifts of 7 sites. So few sites make the known error itself unsure, and five of them are complex ions, which we calculated in salts of our own choice."]}, "run_times": {"this_property": ["r²SCAN single point with electric field gradients (10 atoms, 2,352 k-points): 76 s on 4 vCPUs (Intel Xeon).", "r²SCAN single point with electric field gradients on a coarser k-mesh as a check (10 atoms, 1,152 k-points): 1.8 min on 4 vCPUs (Intel Xeon).", "r²SCAN single point (10 atoms, 576 k-points): 22 s on 4 vCPUs (AMD EPYC).", "Together these used 14 vCPU-minutes."]}}